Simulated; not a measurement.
{"formula": "Ba2CuF6", "space_group": "I4/mmm", "property": "lattice thermal conductivity", "of": {"temperature_K": 300}, "method": {"name": "harmonic phonons by finite displacements in r²SCAN", "program": "Our DFT code for the forces and phonopy 4.13 for the interpolation, with our own scripts for the force constants and sums", "known_error": "In our tests of r²SCAN, 11 of 136 crystals with a measured structure had an imaginary mode, and in 7 crystals whose lowest mode was at 20i to 73i cm⁻¹, VASP's lay within 9 cm⁻¹ of it."}, "notes": ["Its magnetic state has less symmetry than its space group, as has any distortion that comes with it, which can split modes, and where it makes two kinds of one named point, the softer is listed.", "Wavevectors q are in the reciprocal axes of the conventional cell.", "The remaining notes are on the crystal's structure and ground state.", "A measured crystal that otherwise matches it is reported with a distortion to a lower symmetry, which the calculated one lacks.", "A real form can lie above another if it is made at high pressure or temperature. DFT can also misrank two forms, as r²SCAN puts rutile above anatase, and hcp Co above bcc.", "r²SCAN can choose the wrong magnetic order, or give one to a crystal that really has none."], "caution": "The crystal's structure or ground state is in some doubt; see the notes after the results.", "values": {"conductivity_W_per_m_K": null}, "structure": {"cell": {"a": 4.181, "c": 15.354}, "sites": [["Ba", "4e", 0, 0, 0.352], ["Cu", "2a", 0, 0, 0], ["F", "4c", 0, 0.5, 0], ["F", "4d", 0, 0.5, 0.25], ["F", "4e", 0, 0, 0.1206]], "relaxed_in": "r²SCAN", "starting_structure": "a calculated one from the Materials Project"}, "ground_state": {"method": "r²SCAN", "program": "our DFT code", "energy_above_hull_meV_per_atom": 12, "magnetic_order": "antiferromagnetic"}, "notes_on_the_results": {"notes": ["No conductivity was calculated, since the Boltzmann equation needs every phonon to be real.", "There are imaginary modes at 1 of the 6 wavevectors that were calculated. The lowest calculated mode is 271i cm⁻¹ at q = (1/2, 1/2, 0). It has 100% of its kinetic energy on F, and moves the atoms mostly perpendicular to c. F moves furthest. So the crystal, as calculated, would distort at 0 K.", "The remaining notes are on the crystal's structure and ground state.", "The crystal lies 12 meV per atom above another structure of this formula, a measured one (COD 7221242) in space group Cmce.", "Without a U, the gap in r²SCAN of a compound with moments on an open d shell can be several times too narrow."]}, "run_times": {"this_property": ["Our DFT code, r²SCAN single point, 87 runs (spin-polarised): from 26 s (18 atoms, 240 k-points) to 3.9 min (36 atoms, 120 k-points) on 16 vCPUs, summing to 2.6 h.", "Our DFT code, PBEsol+U single point, 4 runs (18 atoms, spin-polarised): from 9 s (25 k-points, light settings) to 19 s (36 k-points) on 4 vCPUs (AMD EPYC), summing to 49 s.", "Our DFT code, PBEsol+U single point (18 atoms, 160 k-points, spin-polarised): 12 s on 16 vCPUs (AMD EPYC).", "Our DFT code, PBEsol+U search for the lowest filling of the orbitals, 2 runs (18 atoms, 12 k-points, spin-polarised, light settings): 5 to 15 s each on 4 vCPUs (AMD EPYC).", "Our DFT code, PBEsol+U relaxation (18 atoms, 36 k-points, spin-polarised, 7 steps): 16 s on 16 vCPUs (AMD EPYC).", "Our DFT code, PBEsol+U single point with band energies, 2 runs (18 atoms, 160 k-points, spin-polarised): 19 s (bands at 39 k-points) and 22 s (bands at 86 k-points) on 16 vCPUs (AMD EPYC).", "Our DFT code, PBEsol+U DFPT permittivity and Born charges with their ground state (18 atoms, 36 k-points, spin-polarised): 74 s on 16 vCPUs (AMD EPYC).", "phonopy, phonon spectrum and thermal properties from given force constants (9 atoms): 3 s on 4 vCPUs (Intel Xeon).", "phonopy, phonon density of states from given force constants (9 atoms): 2 s on 4 vCPUs (Intel Xeon).", "Together these used 43 vCPU-hours."]}}